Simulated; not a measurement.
{"step": "CNH* → CN* + H*", "face": "δ-Ni₂Si(100)", "about": "Part of a network of reactions for the thermal atomic layer deposition of Ni2Si on itself. The slab was cut from the crystal at rev-vdW-DF2's lattice (a = 5.016, b = 3.715, c = 7.040 Å), and is 6.9 Å thick, with its lowest 44% of atoms held and Ni outermost. In rev-vdW-DF2 it had the lowest surface energy, by only 1 to 3%, of 57 endings of 9 low-index faces that aren't polar, each in its smallest cell, at chemical potentials midway between those of the film's equilibria with its two neighbouring solids. In rev-vdW-DF2's tests of this slab with Cl, CO and an adatom, a finer k-mesh than the energies' moved an energy of adsorption by up to 0.007 eV (0.5%), a wider cell (where the site was the same) by 0.009 eV (0.7%), and more held layers by 0.07 eV (5.0%), where the percentages are of those energies' mean size. The film is taken to be this form of the crystal, though it may grow in another, or be amorphous.", "method": "Plane-wave PAW DFT in our DFT code. rev-vdW-DF2 made the structures and vibrations, from starts that learned potentials proposed, and r²SCAN+rVV10, optB88-vdW and RPBE are single points on those structures. optB88-vdW is close kin to rev-vdW-DF2, so their agreement shows little, and RPBE has no dispersion, so it binds large fragments too weakly. A star marks what is adsorbed. Each fragment is alone in its cell on a clean face, where a film that grows is crowded and rough. Energies are electronic, with no zero-point energy unless they say so. The slab is Ni48Si24, with its lowest 32 atoms held, in a cell of 1.05 nm² by 22.5 Å, with a dipole correction. Its k-mesh is 2×2 shifted for structures and 3×3 for energies, which are extrapolated from a Gaussian smearing of 0.2 eV. Each energy had a search for lower electronic states. rev-vdW-DF2's also tested for a magnet, and the other methods have spin only where it found one. Wavenumbers are with the slab held still, so by the reduced mass the stretch of a bond to one of its atoms is too low, by up to about half where that atom is much the lighter. Reactants and products are each at their lowest found, and apart, from runs that aren't among those timed here. Atoms count as bonded within 1.22 times the sum of their covalent radii plus 0.1 Å, and hollows of different stacking aren't told apart.", "search": "The learned potential PET-MAD began 18 scans and 40 guesses with the bonds half made, and refined the lowest, which it also tried at 24 other places. Another learned potential climbed from 32 copies of the lowest tops. DFT tried 2 of the lowest paths, and a lower one may exist. Moves between sites and conformers are taken to be faster than the step. One calculator jumped between all these structures, which is the likely cause of any warning on its trajectory's energy.", "known_errors": ["Against 15 barriers of small molecules on Ru, Rh, Ir and NiAl, derived from measurements (three are those of functionals that match molecular beams, one of them RPBE), the mean absolute error was 0.41 eV (46% of the mean size) in rev-vdW-DF2, 0.50 (55%) in r²SCAN+rVV10, 0.35 (39%) in optB88-vdW and 0.16 (18%) in RPBE. On average rev-vdW-DF2 put the 7 from the gas 0.56 eV (77%) too low, the 5 splittings on the surface 0.29 eV (31%) too low and the 3 recombinations 0.28 eV (22%) too high. In rev-vdW-DF2, 29 differences between them of over 0.2 eV (0.87 on average) were 58% off, and 86% had the right sign. So rev-vdW-DF2 missed our pass mark (0.2 eV and 25%, with differences under 50% off and 85% right in sign). RPBE met it. Trends between faces are barely tested. No measured case had a halogen, a precursor or a large ligand, or was on Mo or a silicide.", "A random 162 steps were searched again on PET-MAD alone, about three times as hard and from another seed. In rev-vdW-DF2 its top was over 0.1 eV lower (about 14% of a typical barrier) in 24, and that much higher in 11. Only 10 of the lower ones were converged saddles that lead to the products, and those were at most 0.5 eV lower.", "As a test of the program alone, VASP made r²SCAN+rVV10 single points on the same structures for 1099 steps of smaller fragments without spin. Its barriers differed from our DFT code's by a mean 0.004 eV (0.6% of their mean size), and by at most 0.03."], "outcome": "The top is a saddle that was converged on DFT's forces, with a negative curvature along its mode. DFT relaxations from its two sides gave the structures before and after it. Those could stop at 0.05 eV/Å, so either may be a shelf and no true minimum.", "top_above_the_reactants_eV": {"rev-vdW-DF2": 0.89, "r²SCAN+rVV10": 0.89, "optB88-vdW": 0.92, "RPBE": 0.88, "range": "0.04 eV, 4% of their mean size (0.03 eV without RPBE)"}, "reaction_energy_eV": {"rev-vdW-DF2": -0.12, "r²SCAN+rVV10": -0.14, "optB88-vdW": -0.13, "RPBE": -0.15, "range": "0.03 eV, 22% of their mean size (0.02 eV without RPBE)", "signs": "agree"}, "rates": {"about": "By transition-state theory, at kT/h over the highest in free energy of the top and the two sides, with no tunnelling, diffusion or count of equivalent paths. Where two fragments meet, a constant is per site, and is to be multiplied by both coverages. The adsorbate's atoms vibrate harmonically on a rigid slab, with imaginary modes and those under 50 cm⁻¹ raised to that, which understates the entropy of what is loosely bound.", "°C": [200, 300, 400], "forward": {"rev-vdW-DF2_zero_point_change_to_the_top_eV": -0.16, "rev-vdW-DF2_prefactor_over_the_top_at_300_°C_per_s": "1.0e+13", "log10_rate_constant_per_s": {"rev-vdW-DF2": [5.1, 6.6, 7.6], "r²SCAN+rVV10": [5.2, 6.6, 7.6], "optB88-vdW": [4.9, 6.3, 7.4], "RPBE": [5.3, 6.7, 7.7], "range": [0.4, 0.4, 0.3], "range_without_RPBE": [0.3, 0.3, 0.2]}}, "backward": {"rev-vdW-DF2_zero_point_change_to_the_top_eV": -0.04, "rev-vdW-DF2_prefactor_over_the_top_at_300_°C_per_s": "8.0e+12", "log10_rate_constant_per_s": {"rev-vdW-DF2": [2.5, 4.4, 5.7], "r²SCAN+rVV10": [2.3, 4.2, 5.5], "optB88-vdW": [2.2, 4.1, 5.4], "RPBE": [2.3, 4.2, 5.5], "range": [0.3, 0.3, 0.3], "range_without_RPBE": [0.3, 0.3, 0.3]}}}, "in_rev-vdW-DF2": {"apart": {"CNH*": "C to 1 Ni; N to 1 Ni", "CN*": "C to 1 Ni; N to 1 Ni", "H*": "H to 2 Ni"}, "along_the_path": {"before": {"eV_against_the_top_on_the_structures_mesh": -0.79, "parting_N2–H3_Å": 1.0, "bonded": "C to 1 Ni"}, "top": {"eV_against_the_top_on_the_structures_mesh": 0.0, "parting_N2–H3_Å": 1.41, "bonded": "C to 1 Ni; N to 1 Ni; H to 1 Ni"}, "after": {"eV_against_the_top_on_the_structures_mesh": -0.67, "parting_N2–H3_Å": 2.49, "bonded": "C to 1 Ni; N to 1 Ni; H to 1 Ni and 1 Si"}}, "at_the_top": {"bonds_to_the_slab_Å": {"C1–Ni(s)": [1.82], "N2–Ni(s)": [2.12], "H3–Ni(s)": [1.59]}, "own_bonds_Å": {"C1–N2": 1.21}, "bader_charge_e": -0.48, "bader_charges_e": {"C1": 0.63, "N2": -1.23, "H3": 0.12}, "work_function_eV": {"clean": 4.95, "with_it": 5.28}, "d_band_centre_of_the_bonded_atoms_when_clean_eV": -1.33, "largest_move_of_a_slab_atom_Å": 0.36, "wavenumbers_cm-1": "1154i 116 227 288 346 404 590 1500 1818", "structure_Å": "C1 0.00 0.00 1.30; N2 0.62 -0.89 1.83; H3 0.79 -2.09 1.12; Ni(s) -0.79 1.07 0.07; Ni(s) 1.71 -1.34 0.07"}}, "run_times": ["a search for a fragment's poses with the learned potential PET-MAD (75 atoms): 181 s on 16 vCPUs (AMD EPYC).", "a search for a step's saddles with the learned potential PET-MAD (75 atoms): 677 s on 16 vCPUs (AMD EPYC).", "rev-vdW-DF2 search for a saddle and its ends in our DFT code, with the learned potential PET-MAD choosing the steps (75 atoms): 1,913 s on 16 vCPUs (Intel Xeon).", "rev-vdW-DF2 relaxation of a slab in our DFT code (72 atoms): 23 s on 16 vCPUs (AMD EPYC).", "rev-vdW-DF2 single point on a slab in our DFT code, with a search for lower electronic states, 3 runs (72 to 75 atoms): 21 to 200 s each on 16 vCPUs (AMD EPYC).", "r²SCAN+rVV10 single point on a slab in our DFT code, with a search for lower electronic states, 2 runs (72 to 75 atoms): 89 to 638 s each on 16 vCPUs (AMD EPYC, Intel Xeon).", "optB88-vdW single point on a slab in our DFT code, with a search for lower electronic states, 2 runs (72 to 75 atoms): 32 to 467 s each on 16 vCPUs (AMD EPYC, Intel Xeon).", "RPBE single point on a slab in our DFT code, with a search for lower electronic states, 2 runs (72 to 75 atoms): 26 to 27 s each on 16 vCPUs (AMD EPYC).", "searches for saddles and their ends with a learned potential, and not DFT (75 atoms): 5 s on one shared H100.", "rev-vdW-DF2 force constants of an adsorbate by finite differences in our DFT code (75 atoms): 261 s on 16 vCPUs (AMD EPYC)."]}